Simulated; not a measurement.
{"formula": "LaMn2Ge2", "space_group": "I4/mmm", "property": "phonon spectrum", "method": {"name": "harmonic phonons by finite displacements in r²SCAN", "program": "The DFT code for the forces and phonopy 4.13 for the interpolation, with our own scripts for the force constants and sums", "known_error": "In our tests on crystals that r²SCAN makes magnetic metals, the highest optical frequency at Γ, without any longitudinal shift, was typically 4% from the measured one and at worst 19% (12 crystals), but it gave a stable ferromagnet (hcp Co) a large imaginary mode in two programs."}, "notes": ["The force constants are from frozen waves at 6 distinct wavevectors, on a superlattice that is at least 8 Å across.", "In its magnetic state the force constants repeat in a cell 2 times the primitive one, in which modes are counted.", "The electrons are smeared by 0.15 eV, which weakens any anomaly that comes from the Fermi surface.", "The modes are counted in a larger cell than the crystal's primitive one, and each wave holds several of the crystal's own. So Γ, the zone's boundary and a wave that doubles the cell are here the larger cell's, and no frequency counts as the crystal's value at one of those.", "On a superlattice under 10 Å across the displacements may be off by 5% or more, since it has few of the long waves on which they rest.", "The sums over the modes are given whether or not the crystal survives to each temperature, and leave out anharmonicity, thermal expansion, the electrons' part and the spins' part.", "The k-points can move a metal's low modes far: in our tests a denser mesh raised one by half in one metal, and made a large imaginary one real in another.", "An instability that the Fermi surface causes between the calculated wavevectors could be missed, as could a weak one to a uniform strain.", "The Debye temperature is that of a Debye spectrum with the same mean frequency, and can lie far from the usual one, which rests on the sound waves.", "Wavevectors q are in the reciprocal axes of the conventional cell.", "The remaining notes are on the crystal's structure and ground state.", "r²SCAN can give a metal moments that are too large, or that the real one lacks, and can choose the wrong order.", "r²SCAN's large moments on Mn made several metals' volumes over 5% too large in our tests."], "caution": "The crystal's structure or ground state is in some doubt; see the notes after the results.", "values": {"has_imaginary_modes": false, "highest_frequency_cm-1": 240, "dispersion_in_the_larger_cell_cm-1": {"(ζ, 0, 0)": {"ζ = 0": [0, 0, 0, 73, 73, 84, 84, 99, 99, 101, 113, 113, 121, 123, 125, 125, 149, 171, 177, 193, 224, 224, 225, 225, 232, 234, 236, 236, 239, 239], "ζ = 1/4*": [52, 57, 75, 84, 84, 86, 87, 99, 107, 109, 114, 118, 120, 126, 126, 139, 156, 174, 176, 195, 221, 221, 224, 225, 228, 229, 232, 233, 236, 237], "ζ = 1/2": [89, 89, 90, 90, 91, 98, 98, 99, 100, 102, 103, 107, 136, 139, 153, 155, 157, 161, 199, 202, 205, 207, 222, 223, 223, 224, 226, 228, 235, 235]}, "(ζ, ζ, 0)": {"ζ = 0": [0, 0, 0, 73, 73, 84, 84, 99, 99, 101, 113, 113, 121, 123, 125, 125, 149, 171, 177, 193, 224, 224, 225, 225, 232, 234, 236, 236, 239, 239], "ζ = 1/4*": [67, 73, 76, 93, 94, 97, 105, 108, 110, 114, 116, 123, 124, 127, 136, 140, 162, 173, 179, 186, 215, 216, 224, 225, 225, 226, 228, 230, 237, 238], "ζ = 1/2": [79, 80, 103, 103, 103, 109, 109, 109, 125, 125, 130, 130, 131, 139, 174, 174, 175, 175, 176, 176, 182, 184, 221, 221, 224, 226, 226, 228, 236, 240]}, "(0, 0, ζ)": {"ζ = 0": [0, 0, 0, 73, 73, 84, 84, 99, 99, 101, 113, 113, 121, 123, 125, 125, 149, 171, 177, 193, 224, 224, 225, 225, 232, 234, 236, 236, 239, 239], "ζ = 1/4*": [23, 23, 33, 62, 62, 90, 90, 90, 99, 99, 113, 113, 116, 125, 125, 125, 158, 167, 182, 187, 224, 224, 225, 225, 234, 235, 236, 236, 239, 239], "ζ = 1/2": [44, 44, 44, 44, 63, 64, 94, 94, 99, 99, 112, 112, 113, 125, 125, 125, 164, 172, 174, 185, 224, 224, 225, 225, 236, 236, 236, 236, 239, 239]}}, "density_of_states": {"bin_width_cm-1": 20, "percent_of_modes": [0, 0, 2, 5, 13, 18, 10, 6, 7, 6, 4, 28]}, "mean_frequency_cm-1": 155, "mean_frequency_by_element_cm-1": {"La": 105, "Mn": 174, "Ge": 162}, "debye_temperature_of_the_mean_frequency_K": 298, "widest_gap_cm-1": 0, "zero_point_energy_meV_per_atom": 28.9, "vibrational_free_energy_meV_per_atom": {"50 K": 28, "100 K": 24, "200 K": 5, "298 K": -26, "600 K": -165, "1000 K": -407}, "vibrational_entropy_J_per_K_mol_atoms": {"50 K": 3.4, "100 K": 11.8, "200 K": 25.6, "298 K": 34.8, "600 K": 51.7, "1000 K": 64.4}, "isochoric_heat_capacity_J_per_K_mol_atoms": {"50 K": 7.7, "100 K": 16.6, "200 K": 22.3, "298 K": 23.7, "600 K": 24.6, "1000 K": 24.8}, "isochoric_specific_heat_at_298_K_J_per_g_K": 0.3, "mean_on_site_force_constant_N_per_m": {"La": 95, "Mn": 108, "Ge": 126}, "rms_displacement_along_one_axis_at_298_K_Å": {"La": 0.079, "Mn": 0.087, "Ge": 0.083}, "rms_displacement_along_one_axis_at_0_K_Å": {"La": 0.035, "Mn": 0.045, "Ge": 0.041}, "rms_displacement_by_axis_at_298_K_Å": {"La": {"c": 0.083, "perpendicular to c": 0.076}, "Mn": {"c": 0.083, "perpendicular to c": 0.088}, "Ge": {"c": 0.087, "perpendicular to c": 0.081}}}, "structure": {"cell": {"a": 4.235, "c": 11}, "sites": [["La", "2a", 0, 0, 0], ["Mn", "4d", 0, 0.5, 0.25], ["Ge", "4e", 0, 0, 0.3798]], "relaxed_in": "r²SCAN", "starting_structure": "a calculated one from the Materials Project"}, "ground_state": {"method": "r²SCAN", "program": "dft", "energy_above_hull_meV_per_atom": 0, "magnetic_order": "antiferromagnetic"}, "notes_on_the_results": {"notes": ["At Γ the optical modes are at 73 (×2), 84 (×2), 99 (×2), 101, 113 (×2), 121, 123, 125 (×2), 149, 171, 177, 193, 224 (×2), 225 (×2), 232, 234, 236 (×2) and 239 (×2) cm⁻¹.", "On the zone's boundary, where a wave doubles the cell, the lowest mode at each point is 44 cm⁻¹ at q = (0, 0, 1/2), 79 cm⁻¹ at q = (1/2, 1/2, 0), 87 cm⁻¹ at q = (1/2, 1/2, 1/2), 87 cm⁻¹ at q = (1/2, 0, 1/2) and 89 cm⁻¹ at q = (1/2, 0, 0). The softest has 39% of its kinetic energy on La, 36% on Ge and 25% on Mn, and moves the atoms mostly perpendicular to c. La moves furthest.", "The spectrum has no gap wider than 6 cm⁻¹.", "The forces are those of its calculated antiferromagnetic order at 0 K.", "The dispersion's lines are in the reciprocal axes of the conventional cell, and run from Γ up to the wave that doubles the cell in which modes are counted, so each point also has the modes that are folded onto it. A point with * is interpolated, which is least sure for the lowest branches, and can make a real mode imaginary. On a superlattice under 10 Å across, a low mode with * can be off by half or more, as one was in our test of HfVGe.", "The remaining notes are on the crystal's structure and ground state.", "In its magnetic order, a distortion shifts atoms by up to 0.03 Å, which is averaged out in the structure that is given."]}, "run_times": {"this_property": ["r²SCAN single point, 32 runs (spin-polarised): from 20 s (20 atoms, 144 k-points) to 2.1 min (40 atoms, 72 k-points) on 16 vCPUs (AMD EPYC), summing to 44 min.", "phonopy, phonon spectrum and thermal properties from given force constants (10 atoms): 2 s on 4 vCPUs (AMD EPYC).", "phonopy, phonon density of states from given force constants (10 atoms): 2 s on 4 vCPUs (AMD EPYC).", "phonopy, phonon dispersion from given force constants (10 atoms): 2 s on 4 vCPUs (AMD EPYC).", "Together these used 12 vCPU-hours."]}}